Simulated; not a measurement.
{"formula": "NaBa2TcN4", "space_group": "Pmmn", "property": "effective masses", "method": {"name": "r²SCAN without spin–orbit coupling or phonons, as the bare bands' conductivity masses, averaged over each edge's carriers at 300 K", "program": "The DFT code and BoltzTraP2 26.3.1", "known_error": "In our tests against HSE06 with spin–orbit coupling, r²SCAN's mean masses were 8% off for the electrons of 12 semiconductors and 13% off for the holes of nine, which were mostly too light."}, "notes": ["A carrier's mass is the harmonic mean over directions.", "The distance to the next band is the least at one k-point, among the states within 0.1 eV of the edge.", "Coordinates of k are in the reciprocal axes of the conventional cell.", "The remaining notes are on the crystal's structure and ground state.", "The gap in r²SCAN is typically 20 to 30% too narrow, by our tests."], "structure": {"origin_choice": 2, "cell": {"a": 6.006, "b": 7.851, "c": 6.39}, "sites": [["Na", "2a", 0.25, 0.25, 0.2387], ["Ba", "4e", 0.25, 0.0019, 0.7726], ["Tc", "2b", 0.25, 0.75, 0.2087], ["N", "4e", 0.25, 0.5556, 0.3588], ["N", "4f", 0.5102, 0.25, 0.9631]], "relaxed_in": "r²SCAN", "starting_structure": "a calculated one from the Alexandria database"}, "values": {"electron_mass_mₑ": 0.81, "electron_masses_by_direction_mₑ": {"along a": 0.65, "along b": 0.65, "along c": 1.6}, "electron_density_of_states_mass_mₑ": 1.3, "effective_density_of_conduction_states_at_300_K_per_cm3": 3.6e+19, "conduction_bottom_at": "near k = (0, 0, 0.23)", "distance_to_the_next_conduction_band_eV": 0.53, "hole_mass_mₑ": 2.7, "hole_masses_by_direction_mₑ": {"along b": 1.4, "along c": 3.8, "along a": 8.1}, "hole_density_of_states_mass_mₑ": 3.5, "effective_density_of_valence_states_at_300_K_per_cm3": 1.6e+20, "valence_top_at": "zone-boundary point k = (0, 0, 0.5)", "distance_to_the_next_valence_band_eV": 0.14}, "ground_state": {"method": "r²SCAN", "program": "dft", "energy_above_hull_meV_per_atom": 0, "magnetic_order": "none"}, "run_times": {"this_property": ["r²SCAN single point with band energies, 5 runs (16 atoms, 36 k-points): from 8 s (bands at 45 k-points) to 24 s (bands at 320 k-points) on 16 vCPUs (Intel Xeon), summing to 79 s.", "r²SCAN single point with band energies (16 atoms, 36 k-points, bands at 1 k-point): 6 s on 4 vCPUs (AMD EPYC).", "BoltzTraP2, band interpolation and Boltzmann transport (16 atoms, 5 bands, 498 irreducible k-points): 4 s on 4 vCPUs (AMD EPYC).", "Together these used 22 vCPU-minutes."]}}